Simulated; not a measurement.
{"formula": "ErTmGeI2", "space_group": "R3m", "property": "relaxed structure and formation energy", "method": {"name": "r²SCAN+rVV10", "program": "our DFT code", "known_error": "On layered crystals in our tests, it missed measured formation enthalpies by 0.08 eV per atom and volumes by 1.9% on average. Its competing phases and elements may have used any of our builds. Put on one zero, their energies agreed within 0.13 meV per atom in nine of ten, but about one magnetic run in fifty ended in another state."}, "notes": ["The values with spin–orbit coupling rest on a further run, with no atom moved. All the others leave it out. In our tests on six compounds, our DFT code and VASP differed by 0.01 eV per atom on average in the coupling's effect on the formation energy.", "The hull is built from a list of measured and predicted phases of these elements, in the same method. Most of those were relaxed by a learned potential and then loosely by DFT, which in a few left the potential's cell as it was.", "A label such as I1 counts that element's sites, in the structure's order.", "Our list of phases has no other structure of this formula, so none was compared.", "Er and Tm are calculated as trivalent, with their 4f electrons held in the core, so those moments and levels are left out. Their PAW files are pslibrary's, regenerated with an added f projector that was set by agreement with VASP.", "With spin–orbit coupling a gap in r²SCAN+rVV10 is usually too narrow, so it needn't be nearer the real one than the gap without.", "Its values with spin–orbit coupling are our DFT code's without it, plus the changes that VASP finds in r²SCAN, since our DFT code can't add it with our PAW files that hold 4f electrons in the core."], "caution": "Some of these results are doubtful; see the notes after them.", "structure": {"cell": {"a": 4.156, "c": 31.336}, "sites": [["Er", "3a", 0, 0, 0], ["Tm", "3a", 0, 0, 0.2366], ["Ge", "3a", 0, 0, 0.618], ["I", "3a", 0, 0, 0.3967], ["I", "3a", 0, 0, 0.8403]], "relaxed_in": "r²SCAN+rVV10", "before_relaxation": {"source": "a calculated one from the Open Quantum Materials Database", "space_group": "P1", "cell": {"a": 4.196, "b": 4.196, "c": 11.648, "alpha": 91.55, "beta": 98.12, "gamma": 120}, "sites": [["Er", "1a", 0, 0, 0], ["Tm", "1a", 0.4858, 0.7631, 0.2664], ["Ge", "1a", 0.7431, 0.3815, 0.1335], ["I", "1a", 0.2335, 0.6036, 0.8257], ["I", "1a", 0.2522, 0.1594, 0.4405]]}}, "values": {"formation_energy_eV_per_atom": -1.41, "energy_above_hull_meV_per_atom": 0, "band_gap_eV": 0.34, "gap_is_direct": false, "least_direct_gap_eV": 0.78, "density_g_per_cm3": 7.04, "volume_Å3_per_atom": 31.25, "magnetic_order_without_4f_moments": "none", "formation_energy_with_spin_orbit_eV_per_atom": -1.394, "band_gap_with_spin_orbit_eV": 0.23, "least_direct_gap_with_spin_orbit_eV": 0.76, "dimensions_of_bonding": 2, "is_polar": true, "nearest_neighbours_Å": {"Tm–Ge": 2.83, "Er–Ge": 2.84, "Tm–I": 3.11, "Er–I": 3.12}, "neighbours": {"Er": "3 Ge at 2.84 Å and 3 I at 3.12 Å", "Tm": "3 Ge at 2.83 Å and 3 I at 3.11 Å", "Ge": "3 Tm at 2.83 Å and 3 Er at 2.84 Å", "I1": "3 Er at 3.12 Å", "I2": "3 Tm at 3.11 Å"}, "shortest_distances_of_other_pairs_Å": {"Er–Tm": 3.87}, "lowest_mixture_of_other_formulas": [{"formula": "Er2GeI2", "space_group": "R-3m", "share_of_atoms": 0.5, "formation_energy_eV_per_atom": -1.416, "structure_is_by_analogy": true}, {"formula": "Tm2GeI2", "space_group": "R-3m", "share_of_atoms": 0.5, "formation_energy_eV_per_atom": -1.404, "structure_is_by_analogy": true}], "energy_above_that_mixture_meV_per_atom": 0}, "notes_on_the_results": {"notes": ["DFT reaches this structure both by itself and after a learned potential has taken the relaxation's first steps. No distortion of lower symmetry was looked for, except any that an order of spins or orbitals brings, so the crystal may be unstable against one.", "With a gap as narrow as this crystal's, r²SCAN+rVV10 can put the wrong valley lowest, as it does in Ge.", "The crystal's relaxation began in space group P1 with 5 atoms in the primitive cell, and ended within 0.03 Å of the higher symmetry of space group R3m.", "Through its 3 I, Er shares corners with 6 Er (Er–I–Er 84°). Through its 3 I, Tm shares corners with 6 Tm (Tm–I–Tm 84°). That count leaves out Ge.", "The strongest bonds, judged by their lengths, form layers, and the shortest contact between those is I–I at 4.21 Å.", "The formation energy is relative to hcp Er (taken without spin, though weak 5d moments would lower that metal by about 20 meV per atom in r²SCAN with 4f frozen), hcp Tm (taken without spin, though weak 5d moments would lower that metal by about 25 meV per atom in r²SCAN with 4f frozen), diamond Ge and solid I₂.", "Holding 4f in the core leaves false steps in formation energy from one lanthanide to the next. The energy above the hull mostly cancels these steps. A frozen 4f shell overstates the lanthanides' contraction. In our r²SCAN tests against measured cells, insulators' volumes were typically 2% too large with Pr or Nd and 1 to 2% too small with Dy to Tm, against 0.5% too large with Y, La or Lu. Tm's empty 4f level may really lie below the conduction band, and narrow the gap. Tm is really divalent in salts such as its diiodide, but is held trivalent here. So this crystal may really lie above a mixture that holds Tm²⁺.", "No moments survive from a start with parallel spins.", "The band gap is indirect, from Γ to the zone-boundary point k = (0.5, 0, 0.5). The least direct gap lies at the zone-boundary point k = (0.5, 0, 0.5). Here k is in the reciprocal axes of the conventional cell.", "In VASP's r²SCAN, the gap with spin–orbit coupling is 0.26 eV, against 0.37 eV without it. Its band edges weren't searched for again with spin–orbit coupling, so its gap with that may be too wide.", "In r²SCAN+rVV10, a gap as narrow as this crystal's is often half the real one, or less."]}, "run_times": {"relaxation_and_ground_state": ["The learned potential PET-OMat, first guess at the structure, which DFT may not use (5 atoms): 11 s on 4 vCPUs (AMD EPYC).", "Our DFT code, r²SCAN+rVV10 single point, 4 runs (5 atoms): from 10 s (72 k-points, light settings) to 15 s (72 k-points, spin-polarised, light settings) on 4 vCPUs (Intel Xeon), summing to 55 s.", "Our DFT code, r²SCAN+rVV10 single point, 2 runs (5 atoms, 320 k-points): 9 to 13 s each on 16 vCPUs.", "Our DFT code, r²SCAN+rVV10 relaxation, 5 runs (5 atoms): from 11 s (140 k-points, 5 steps) to 33 s (252 k-points, 5 steps) on 16 vCPUs (Intel Xeon), summing to 86 s.", "Our DFT code, r²SCAN+rVV10 single point with band energies, 2 runs (5 atoms, 192 k-points): 16 s (bands at 97 k-points) and 18 s (bands at 440 k-points) on 16 vCPUs (Intel Xeon).", "Our DFT code, r²SCAN+rVV10 single point with band energies, 3 runs (5 atoms, 192 k-points, bands at 15 k-points): 19 to 28 s each on 4 vCPUs (Intel Xeon), summing to 75 s."]}}